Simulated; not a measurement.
{"formula": "Co", "space_group": "Fm-3m", "property": "orbital make-up of the electronic states", "method": {"name": "r²SCAN, with Löwdin's projections of the states", "program": "our DFT code", "known_error": "In our tests on 61 crystals, our DFT code and VASP agreed within 0.05 eV on a centre and 1 point on a share nine times in ten, but another choice of orbitals often changes a share by 10 to 60% of itself, and typically moves a centre by 0.1 eV, or by 0.3 for an early metal's d and 0.7 for a metal's p."}, "notes": ["Our DFT code projects the states on free atoms' orbitals, made orthogonal by Löwdin's method, and our own script averages over energy, so counts and shares are approximate.", "A shell's centre is the mean energy of the middle 80% of its filled states, over all its element's atoms, and its marks are the means around their 10% and 90% points. Its count includes its share of the bonds, so a formally empty shell has one too.", "Energies are from the Fermi level, and states are counted down to −12 eV. A shell may have gaps between its marks, so its centre is a mean and needn't be a level. Weight in a distant band can pull a mark far out, and the centre too.", "Densities of states are of both spins, and are converged to about 5%, except beside narrow peaks and in dips. Those at the Fermi level are averaged over about 0.1 eV, so beside a steep edge they take in its tail.", "The rest of the states lies in shells that aren't named, such as most elements' outer s, or in no orbital, as between the atoms. Most metals' empty p shells aren't projected on, so their neighbours' counts and shares take in part of that weight.", "The remaining notes are on the crystal's structure and ground state.", "A real form can lie above another if it is made at high pressure or temperature. DFT can also misrank two forms, as r²SCAN puts rutile above anatase, and hcp Co above bcc.", "r²SCAN can give a metal moments that are too large, or that the real one lacks, and can choose the wrong order."], "structure": {"cell": {"a": 3.513}, "sites": [["Co", "4a", 0, 0, 0]], "relaxed_in": "r²SCAN", "starting_structure": "a measured one from the Crystallography Open Database"}, "values": {"filled_shells": {"Co 3d": {"electrons_per_atom": 7.8, "centre_eV": -2.98, "lower_mark_eV": -5.1, "upper_mark_eV": -1.0}}, "states_at_the_fermi_level_per_eV_per_atom": 0.62, "mean_states_per_eV_per_atom_in_ranges_from_the_fermi_level": {"−1.5 to 0 eV": 0.95, "−0.3 to 0 eV": 0.62, "0 to 0.3 eV": 0.71, "0 to 1.5 eV": 1.19}, "shares_at_the_fermi_level_percent": {"Co 3d": 86, "the rest": 14}, "states_at_the_fermi_level_per_eV_per_atom_of_its_element": {"Co 3d": 0.53}}, "ground_state": {"method": "r²SCAN", "program": "our DFT code", "energy_above_hull_meV_per_atom": 6, "magnetic_order": "ferromagnetic"}, "notes_on_the_results": {"notes": ["Within 1.5 eV of the Fermi level the density of states, per eV and atom and averaged over about 0.1 eV, is highest (1.68) at +1.00 eV. Within 1.5 eV of the Fermi level it is lowest (0.61) at −0.10 eV.", "The remaining notes are on the crystal's structure and ground state.", "The crystal lies 6 meV per atom above another structure of this formula, one from the Materials Project in space group Im-3m."]}, "run_times": {"this_property": ["Our DFT code, r²SCAN single point with density of states (1 atom, 17×17×17 k-mesh, 32×32×32 k-mesh for the density of states, spin-polarised): 6 s on 4 vCPUs (AMD EPYC)."]}}